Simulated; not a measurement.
{"formula": "NbH10C4OS2Cl3", "space_group": "P1", "property": "electric field gradients and quadrupole couplings", "method": {"name": "r²SCAN+rVV10", "program": "dft", "known_error": "In our tests on 74 crystals, 83 quadrupole couplings of various elements lay typically 10% from the measured ones, and within 25% four times in five, though small ones can be far off."}, "notes": ["The gradients are for atoms at rest. Vzz is the tensor's principal value of largest size. A coupling is the size of eQVzz/h, for the isotope's tabulated quadrupole moment Q (Stone, IAEA, INDC(NDS)-0833, 2021). A site's number counts its element's sites in the structure's order.", "Our tests had no ²H. Where water or a CH₃, NH₃ or NH₄ group turns, a measured coupling is an average, and can be far smaller.", "The remaining notes are on the crystal's structure and ground state.", "In a crystal of molecules, the gap in r²SCAN+rVV10 was typically 35 to 45% narrower than by G₀W₀ in our tests."], "values": {"sites": {"Nb": {"Vzz_1e21_V_per_m2": -9.27, "asymmetry": 0.53, "isotope": "93Nb", "quadrupole_coupling_size_MHz": 71.7, "highest_NQR_line_MHz": 11.7}, "H1": {"Vzz_1e21_V_per_m2": 2.79, "asymmetry": 0.04, "isotope": "2H", "quadrupole_coupling_size_MHz": 0.193, "highest_NQR_line_MHz": 0.147}, "H2": {"Vzz_1e21_V_per_m2": 2.81, "asymmetry": 0.04, "isotope": "2H", "quadrupole_coupling_size_MHz": 0.194, "highest_NQR_line_MHz": 0.147}, "H3": {"Vzz_1e21_V_per_m2": 2.78, "asymmetry": 0.03, "isotope": "2H", "quadrupole_coupling_size_MHz": 0.192, "highest_NQR_line_MHz": 0.146}, "H4": {"Vzz_1e21_V_per_m2": 2.85, "asymmetry": 0.04, "isotope": "2H", "quadrupole_coupling_size_MHz": 0.197, "highest_NQR_line_MHz": 0.15}, "H5": {"Vzz_1e21_V_per_m2": 2.78, "asymmetry": 0.04, "isotope": "2H", "quadrupole_coupling_size_MHz": 0.192, "highest_NQR_line_MHz": 0.146}, "H6": {"Vzz_1e21_V_per_m2": 2.82, "asymmetry": 0.05, "isotope": "2H", "quadrupole_coupling_size_MHz": 0.195, "highest_NQR_line_MHz": 0.149}, "H7": {"Vzz_1e21_V_per_m2": 2.67, "asymmetry": 0.04, "isotope": "2H", "quadrupole_coupling_size_MHz": 0.184, "highest_NQR_line_MHz": 0.14}, "H8": {"Vzz_1e21_V_per_m2": 2.73, "asymmetry": 0.04, "isotope": "2H", "quadrupole_coupling_size_MHz": 0.188, "highest_NQR_line_MHz": 0.143}, "H9": {"Vzz_1e21_V_per_m2": 2.71, "asymmetry": 0.04, "isotope": "2H", "quadrupole_coupling_size_MHz": 0.187, "highest_NQR_line_MHz": 0.142}, "H10": {"Vzz_1e21_V_per_m2": 2.68, "asymmetry": 0.05, "isotope": "2H", "quadrupole_coupling_size_MHz": 0.185, "highest_NQR_line_MHz": 0.141}, "C1": {"Vzz_1e21_V_per_m2": 3.0, "asymmetry": 0.04}, "C2": {"Vzz_1e21_V_per_m2": 2.85, "asymmetry": 0.18}, "C3": {"Vzz_1e21_V_per_m2": 2.53, "asymmetry": 0.46}, "C4": {"Vzz_1e21_V_per_m2": 3.14, "asymmetry": 0.34}, "O": {"Vzz_1e21_V_per_m2": -5.14, "asymmetry": 0.31, "isotope": "17O", "quadrupole_coupling_size_MHz": 3.18, "highest_NQR_line_MHz": 0.938}, "S1": {"Vzz_1e21_V_per_m2": -18.9, "asymmetry": 0.7, "isotope": "33S", "quadrupole_coupling_size_MHz": 31.7, "highest_NQR_line_MHz": 17.1}, "S2": {"Vzz_1e21_V_per_m2": -21.4, "asymmetry": 0.74, "isotope": "33S", "quadrupole_coupling_size_MHz": 35.9, "highest_NQR_line_MHz": 19.5}, "Cl1": {"Vzz_1e21_V_per_m2": 8.98, "asymmetry": 0.66, "Vzz_axis": "at 12° to its shortest bond (to Nb)", "isotope": "35Cl", "quadrupole_coupling_size_MHz": 17.7, "highest_NQR_line_MHz": 9.5}, "Cl2": {"Vzz_1e21_V_per_m2": 7.71, "asymmetry": 0.58, "Vzz_axis": "towards a neighbouring Nb", "isotope": "35Cl", "quadrupole_coupling_size_MHz": 15.2, "highest_NQR_line_MHz": 8.03}, "Cl3": {"Vzz_1e21_V_per_m2": 9.59, "asymmetry": 0.5, "Vzz_axis": "at 12° to its shortest bond (to Nb)", "isotope": "35Cl", "quadrupole_coupling_size_MHz": 18.9, "highest_NQR_line_MHz": 9.86}}}, "structure": {"cell": {"a": 6.739, "b": 6.919, "c": 7.175, "alpha": 109.03, "beta": 98.81, "gamma": 113.83}, "sites": [["Nb", "1a", 0.0095, -0.0006, 0.0018], ["H", "1a", 0.1323, 0.0279, 0.5479], ["H", "1a", 0.2254, 0.8199, 0.551], ["H", "1a", 0.2152, 0.5188, 0.9097], ["H", "1a", 0.3535, 0.6584, 0.7624], ["H", "1a", 0.3883, 0.0555, 0.492], ["H", "1a", 0.4259, 0.4587, 0.8167], ["H", "1a", 0.4852, 0.577, 0.271], ["H", "1a", 0.6899, 0.4353, 0.0376], ["H", "1a", 0.7439, 0.8376, 0.4278], ["H", "1a", 0.8013, 0.482, 0.296], ["C", "1a", 0.2162, 0.9324, 0.4774], ["C", "1a", 0.375, 0.5909, 0.8771], ["C", "1a", 0.6502, 0.6984, 0.2697], ["C", "1a", 0.7794, 0.569, 0.198], ["O", "1a", 0.2776, 0.1001, 0.9802], ["S", "1a", 0.065, 0.7516, 0.2024], ["S", "1a", 0.5957, 0.8378, 0.1091], ["Cl", "1a", 0.109, 0.2961, 0.3386], ["Cl", "1a", 0.8166, 0.1261, 0.8105], ["Cl", "1a", 0.8291, 0.6146, 0.7278]], "relaxed_in": "r²SCAN+rVV10", "starting_structure": "a calculated one from the Materials Cloud three-dimensional crystals database, as copied in the data set Massive Atomic Diversity"}, "ground_state": {"method": "r²SCAN+rVV10", "program": "dft", "energy_above_hull_meV_per_atom": 48, "magnetic_order": "none"}, "notes_on_the_results": {"notes": ["By Löwdin's projections, Cl1's p orbital along the axis of Vzz holds 1.71 electrons, and the two across it 1.86 each on average; Cl2's p orbital along the axis of Vzz holds 1.71 electrons, and the two across it 1.85 each on average; Cl3's p orbital along the axis of Vzz holds 1.70 electrons, and the two across it 1.87 each on average. These counts move charge from anions to cations, so they compare only between sites with like neighbours, and to about 0.03 electron. In our tests an imbalance of under 0.2 electron followed the gradient poorly."]}, "run_times": {"this_property": ["r²SCAN+rVV10 single point with electric field gradients (21 atoms, 150 k-points): 17 s on 16 vCPUs (AMD EPYC).", "r²SCAN+rVV10 single point (21 atoms, 150 k-points): 23 s on 16 vCPUs (AMD EPYC).", "Together these used 11 vCPU-minutes."]}}